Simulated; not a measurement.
{"formula": "Ba4TeSeS2", "space_group": "P2/m", "property": "electronic permittivity and Born charges", "method": {"name": "HSE06 perturbation theory, with the ions held, on the structure from r²SCAN+rVV10", "program": "dft", "known_error": "In our tests of HSE06 on 19 crystals without moments, the electronic permittivity was typically 2% from the measured one, and at worst 35% too low."}, "notes": ["The indices and the reflectance, at normal incidence, hold well below the gap and above the vibrations, and the polarisability is by Clausius and Mossotti's relation. A single permittivity is a mean over directions, and the single index and the reflectance follow from the mean electronic permittivity. The principal indices are listed lowest first, and the birefringence is their spread.", "Tensors have x along a and y in the plane of a and b, and a Born tensor is that of the atom at its site's listed position, with a row for each direction of the field. An element's sites are numbered in the structure's order.", "The structure's stability wasn't tested in HSE06.", "The values leave out spin–orbit coupling.", "The remaining notes are on the crystal's structure and ground state.", "The gap in r²SCAN+rVV10 is typically 20 to 30% too narrow, by our tests.", "With spin–orbit coupling a gap in r²SCAN+rVV10 is usually too narrow, so it needn't be nearer the real one than the gap without."], "caution": "Some of these results are doubtful; see the notes after them.", "values": {"electronic_permittivity": 4.68, "refractive_index": 2.16, "principal_refractive_indices": [2.16, 2.165, 2.169], "birefringence": 0.009, "reflectance_below_the_gap": 0.135, "electronic_polarisability_Å3_per_formula_unit": 37.9, "electronic_permittivity_tensor": [[4.69, 0, 0], [0, 4.7, 0], [0, 0, 4.66]], "born_charges_e": [{"site": "Ba1", "mean": 2.55, "tensor": [[2.56, 0, -0.02], [0, 2.52, 0], [-0.02, 0, 2.56]]}, {"site": "Ba2", "mean": 2.55, "tensor": [[2.52, 0, 0.02], [0, 2.57, 0], [0.02, 0, 2.55]]}, {"site": "Te", "mean": -2.33, "tensor": [[-2.3, 0, -0.03], [0, -2.35, 0], [-0.03, 0, -2.33]]}, {"site": "Se", "mean": -2.52, "tensor": [[-2.55, 0, 0.02], [0, -2.5, 0], [0.02, 0, -2.5]]}, {"site": "S1", "mean": -2.65, "tensor": [[-2.65, 0, 0.03], [0, -2.62, 0], [0.03, 0, -2.69]]}, {"site": "S2", "mean": -2.69, "tensor": [[-2.67, 0, -0.03], [0, -2.7, 0], [-0.03, 0, -2.71]]}]}, "structure": {"cell": {"a": 8.081, "b": 4.663, "c": 8.099, "beta": 109.42}, "sites": [["Ba", "2m", 0.2521, 0, 0.7372], ["Ba", "2n", 0.2626, 0.5, 0.2683], ["Te", "1a", 0, 0, 0], ["Se", "1e", 0.5, 0.5, 0], ["S", "1f", 0, 0.5, 0.5], ["S", "1g", 0.5, 0, 0.5]], "relaxed_in": "r²SCAN+rVV10", "starting_structure": "a calculated one from the Alexandria database"}, "ground_state": {"method": "r²SCAN+rVV10", "program": "dft", "energy_above_hull_meV_per_atom": 29, "magnetic_order": "none"}, "notes_on_the_results": {"notes": ["Those differ slightly, which adds to the error of any difference between the runs, and can by itself fail a check.", "The field's k-mesh was a little too coarse. So HSE06's response is corrected by two thirds of the change that r²SCAN shows from that mesh to a converged one, since HSE06's electronic permittivity changed by about that share in our tests. Uncorrected, the mean electronic permittivity is 4.61."]}, "run_times": {"this_property": ["HSE06 single point (8 atoms, 16 k-points): 11 s on 16 vCPUs (AMD EPYC).", "HSE06 DFPT permittivity and Born charges with their ground state (8 atoms, 16 k-points): 5.8 min on 16 vCPUs (AMD EPYC).", "r²SCAN DFPT permittivity and Born charges with their ground state (8 atoms, 16 k-points): 98 s on 4 vCPUs (Intel Xeon).", "r²SCAN DFPT permittivity and Born charges with their ground state (8 atoms, 54 k-points, further k-points of its own for the field's response): 29 s on 16 vCPUs (AMD EPYC).", "Together these used 1.8 vCPU-hours."]}}